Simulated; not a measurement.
{"formula": "LuNiGa2", "space_group": "Cmcm", "property": "Bader charges", "method": {"name": "r²SCAN, with Bader's analysis of the density", "program": "our DFT code", "known_error": "In our tests on over 100 crystals, our DFT code's and VASP's mean charges of an element differed by 0.01 e in the median, and by about 0.3 e at most, in perchlorates, where our DFT code's match a calculation with all the electrons."}, "notes": ["A Bader charge is not an oxidation state: in a salt it's usually smaller, and in an alloy it also counts how the atoms share the space.", "Our own script averages the atoms' charges, and gives any maximum of the density on a bond between two like atoms of a non-metal or metalloid to those atoms.", "Electrons between the atoms, as in an electride, count as an atom's unless the density has a maximum there."], "caution": "The crystal's structure or ground state is in some doubt; see the notes after the results.", "structure": {"cell": {"a": 4.061, "b": 9.787, "c": 6.532}, "sites": [["Lu", "4c", 0, 0.0736, 0.25], ["Ni", "4c", 0, 0.7909, 0.25], ["Ga", "8f", 0, 0.3586, 0.0531]], "relaxed_in": "r²SCAN", "starting_structure": "a calculated one from the Materials Project"}, "values": {"mean_charges_e": {"Lu": 1.58, "Ni": -0.88, "Ga": -0.35}, "mean_basin_volumes_Å3": {"Lu": 14.6, "Ni": 15.6, "Ga": 17.3}}, "ground_state": {"method": "r²SCAN", "program": "our DFT code", "energy_above_hull_meV_per_atom": 0, "magnetic_order": "none"}, "notes_on_the_results": {"notes": ["The remaining notes are on the crystal's structure and ground state.", "Learned potentials relaxed some other structures of this formula and put them higher, and DFT didn't calculate them, so one may still be lower."]}, "run_times": {"this_property": ["Our DFT code, r²SCAN single point with Bader charges (8 atoms, 750 k-points): 56 s on 4 vCPUs (AMD EPYC)."]}}